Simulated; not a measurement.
{"formula": "NaMn7O12", "space_group": "Im-3", "property": "Bader charges", "method": {"name": "r²SCAN+U (U = 1.7 eV on Mn), with Bader's analysis of the density", "program": "our DFT code", "known_error": "In our tests on over 100 crystals, our DFT code's and VASP's mean charges of an element differed by 0.01 e in the median, and by about 0.3 e at most, in perchlorates, where our DFT code's match a calculation with all the electrons."}, "notes": ["Sites are numbered by element in the order of the structure's list, and are given only where an element's atoms differ by 0.05 e or more.", "A Bader charge is not an oxidation state: in a salt it's usually smaller, and in an alloy it also counts how the atoms share the space.", "Our own script averages the atoms' charges, and gives any maximum of the density on a bond between two like atoms of a non-metal or metalloid to those atoms.", "Electrons between the atoms, as in an electride, count as an atom's unless the density has a maximum there.", "The remaining notes are on the crystal's structure and ground state.", "The measured crystal that matches it was made under high pressure, and may be only metastable at normal pressure.", "r²SCAN+U can choose the wrong magnetic order, or give one to a crystal that really has none."], "caution": "The crystal's structure or ground state is in some doubt; see the notes after the results.", "values": {"mean_charges_e": {"Na": 0.89, "Mn": 1.89, "O": -1.18}, "charges_of_unlike_sites_e": {"Mn1": 1.82, "Mn2": 1.94}, "mean_basin_volumes_Å3": {"Na": 7.8, "Mn": 7.7, "O": 11.2}}, "structure": {"cell": {"a": 7.323}, "sites": [["Na", "2a", 0, 0, 0], ["Mn", "6b", 0, 0.5, 0.5], ["Mn", "8c", 0.25, 0.25, 0.25], ["O", "24g", 0, 0.1832, 0.3117]], "relaxed_in": "r²SCAN+U (U = 1.7 eV on Mn)", "starting_structure": "a measured one from the Crystallography Open Database"}, "ground_state": {"method": "r²SCAN+U", "program": "our DFT code", "energy_above_hull_meV_per_atom": 9, "magnetic_order": "ferromagnetic", "kind_of_order_is_decided_in_this_method": false}, "notes_on_the_results": {"notes": ["The remaining notes are on the crystal's structure and ground state.", "The Mn ions lie on a symmetry axis and, by a rough count from the net moment, may have their d level partly filled, and no run started from a Jahn–Teller distortion that alternates from ion to ion. So r²SCAN+U could have missed a gap that needs such a distortion, or an order of the orbitals or charges.", "The ground state's Fermi level lies about 0.6 eV above a gap of about 0.5 eV, with 2 electrons between them for every 20 atoms.", "The crystal comes out as a metal with its U, which suits insulators: a U favours moments, and an order of charges or orbitals that would open a gap can be missed."]}, "run_times": {"this_property": ["Our DFT code, r²SCAN+U single point with Bader charges (20 atoms, 8×8×8 k-mesh, spin-polarised): 27 s on 16 vCPUs (AMD EPYC)."]}}